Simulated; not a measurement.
{"material": "LaGa₂ on GaAs(110)", "family": "metallic compounds on III–V and II–VI semiconductors", "design": {"semiconductor": "GaAs", "face": "(110)", "contact": "LaGa2"}, "name": "LaGa₂ on GaAs(110)", "semiconductor": "GaAs", "semiconductor_face": "(110)", "contact": "LaGa2", "contact_structure": "relaxed from COD 8101139", "contact_space_group": "P6/mmm", "spin": "none, so any magnetic order is left out", "terminating_element": null, "segregated_element": null, "method": "Periodic cells of alternating semiconductor and contact, each with two interfaces and its own orientation of the contact, which takes the strain. The learned potential PET-MAD chose each cell's endings and arrangement. Our DFT code then relaxed all but the semiconductor's middle in r²SCAN (PAW, 480 eV). A barrier joins r²SCAN's Fermi level to the bulk's HSE06 band edges through the electrostatic potential in that middle, with spin–orbit coupling in the valence edge. It and the interface energy are means of the cell's two interfaces. The interface energy is against the bulk semiconductor and the strained contact, whose strain energy is the learned potential's, at the chemical potentials given, which are in the middle of any range that is left free, and against the pure element for any added atoms. That with no reservoir has each cell at the potentials that favour it least, of those that the two crystals allow. A relaxation has settled once its forces are under 0.12 eV/Å and the next step promises under 0.03 eV, or once they are under 0.35 eV/Å and two steps have gained under 0.03 eV.", "check_against_measurements": {"summary": "This method failed its comparison with measurements on such contacts. Against 47 published barriers of cleanly laid contacts on III–V crystals, nearly all pure metals and two on an antimony-covered face, it was 0.30 eV off (root mean square), and 0.19 eV too low on average. The difference between two contacts on one crystal was 0.22 eV off, which is worse than the 0.17 eV of predicting none, though the difference between two semiconductors under one metal did beat that. These compounds, the ordered alloys and interface energies are unchecked. So these values are this method's, and aren't known to be a real contact's.", "properties": {}}, "notes": ["arsenic's chemical potential is against its layers as r²SCAN relaxed them, which lie much further apart than in grey arsenic", "every interface is clean and at 0 K; the search lets the outer 3 to 4 Å of each crystal mix, which for a reactive metal can take up most or all of the contact, as that may be only 11 Å thick", "the search is short and can miss the lowest arrangement, and the barriers have no image lowering or band bending", "the k-mesh is shifted to leave out the zone's centre, so states at a band's very edge aren't sampled; a negative barrier means that the Fermi level lies in the band, and its size is rough", "VASP supplied the band edges' small steps from the k-mesh to the true extrema, and the spin–orbit shift"], "caution": "Some of these results are doubtful; see the notes after them.", "electron_barrier_eV": 0.49, "hole_barrier_eV": 0.74, "hse06_band_gap_eV": 1.23, "interface_energy_J_per_m2": 0.36, "interface_energy_with_no_reservoir_J_per_m2": 0.9, "values_are": "means over the cells", "cells_without_a_result": 0, "barrier_standard_error_eV": 0.08, "barrier_standard_error_is": "from the 0.14 eV by which such a contact's cells usually scatter", "chemical_potentials_against_the_elements_eV": {"Ga": -0.45, "As": -0.45, "La": -1.56}, "cells": [{"contact_face": "(10-10)", "contact_strains_percent": [3.8, -5.3], "area_angstrom2": 113.7, "formula": "As60Ga96La24", "electron_barrier_eV": 0.48, "hole_barrier_eV": 0.74, "interface_energy_J_per_m2": 0.38, "rough_electron_barriers_at_the_semiconductors_upper_and_lower_faces_from_the_field_in_its_middle_eV": [0.38, 0.59], "k_mesh": [4, 2, 1], "largest_force_eV_per_angstrom": 0.1, "relaxation_settled": true, "thickest_mixed_layer_angstrom": 3.0, "contact_atoms": 60, "contact_atoms_over_3.6_angstrom_from_the_semiconductors": 34, "structure_from_the_learned_potential": {"lattice_angstrom": [[-8.019, 5.671, 0.0], [-4.01, -11.341, 0.0], [-2.104, 4.541, 37.086]], "species": ["Ga", "Ga", "Ga", "Ga", "Ga", "Ga", "Ga", "As", "Ga", "Ga", "Ga", "Ga", "Ga", "La", "La", "La", "La", "La", "Ga", "As", "As", "Ga", "La", "As", "As", "Ga", "As", "As", "Ga", "As", "Ga", "Ga", "Ga", "Ga", "Ga", "As", "Ga", "Ga", "Ga", "As", "As", "As", "As", "Ga", "As", "Ga", "As", "Ga", "As", "Ga", "As", "Ga", "As", "Ga", "As", "Ga", "As", "Ga", "As", "Ga", "As", "Ga", "As", "Ga", "As", "Ga", "As", "Ga", "As", "Ga", "As", "Ga", "As", "Ga", "As", "Ga", "As", "Ga", "As", "Ga", "As", "Ga", "As", "Ga", "As", "Ga", "As", "Ga", "As", "Ga", "As", "Ga", "As", "Ga", "As", "Ga", "As", "Ga", "As", "Ga", "As", "Ga", "As", "Ga", "As", "Ga", "As", "Ga", "As", "Ga", "As", "Ga", "As", "As", "As", "As", "As", "As", "Ga", "Ga", "Ga", "Ga", "Ga", "Ga", "Ga", "Ga", "As", "Ga", "Ga", "As", "As", "As", "As", "Ga", "Ga", "Ga", "As", "As", "La", "La", "La", "La", "La", "La", "Ga", "Ga", "Ga", "Ga", "Ga", "Ga", "Ga", "Ga", "Ga", "Ga", "Ga", "Ga", "La", "La", "La", "La", "La", "La", "Ga", "Ga", "Ga", "Ga", "Ga", "Ga", "Ga", "Ga", "Ga", "Ga", "Ga", "Ga", "La", "La", "La", "La", "La", "La"], "cartesian_positions_angstrom": [[-8.858, 0.172, -15.488], [-4.727, 1.969, -15.449], [-2.797, -1.794, -15.44], [-4.823, -7.588, -15.436], [-10.69, -5.536, -15.412], [-6.641, -3.845, -15.361], [-0.726, -0.821, -14.411], [-8.052, -1.98, -14.325], [-6.831, 1.321, -14.25], [-3.126, -6.131, -14.303], [-6.879, -8.311, -14.115], [-4.446, -3.134, -14.061], [-8.763, -4.614, -13.983], [-3.562, 0.168, -12.929], [-1.615, -3.869, -12.827], [-5.934, -5.664, -12.778], [-4.035, -9.521, -12.741], [-5.758, 3.874, -12.715], [-6.783, -0.379, -12.453], [-0.659, -1.215, -12.018], [-3.154, -6.805, -11.934], [-4.983, -2.166, -11.682], [-8.468, -2.619, -11.352], [-5.816, 1.66, -10.226], [-2.106, 1.452, -10.201], [-8.088, -6.017, -10.297], [-5.874, -4.058, -10.155], [-10.182, -4.499, -10.052], [-7.886, 0.306, -10.146], [-1.921, -4.009, -9.918], [-4.085, -0.168, -9.971], [-3.788, -5.523, -9.911], [-0.247, -0.033, -9.839], [-10.065, -2.902, -8.086], [-6.068, -8.551, -8.091], [-8.027, -1.39, -8.188], [-5.906, 2.819, -8.052], [-6.035, -2.819, -7.991], [-1.985, -2.768, -7.902], [-4.04, -7.114, -8.05], [-7.973, -7.035, -8.03], [-7.976, 4.19, -7.941], [-4.027, -1.434, -7.929], [-4.01, 0.0, -6.015], [-6.015, -4.253, -6.015], [-8.019, -5.671, -6.015], [-6.015, 1.418, -6.015], [-4.01, -11.341, -6.015], [-2.005, -4.253, -6.015], [-4.01, -5.671, -6.015], [-2.005, 1.418, -6.015], [-8.019, 0.0, -6.015], [-10.024, -4.253, -6.015], [-6.015, -8.506, -4.01], [-4.01, -1.418, -4.01], [-6.015, -2.835, -4.01], [-8.019, -7.088, -4.01], [-10.024, -2.835, -4.01], [-8.019, 4.253, -4.01], [-2.005, -2.835, -4.01], [-4.01, -7.088, -4.01], [-6.015, 2.835, -4.01], [-8.019, -1.418, -4.01], [-4.01, -5.671, -2.005], [-2.005, 1.418, -2.005], [-4.01, 0.0, -2.005], [-6.015, -4.253, -2.005], [-8.019, 0.0, -2.005], [-10.024, -4.253, -2.005], [0.0, 0.0, -2.005], [-2.005, -4.253, -2.005], [-8.019, -5.671, -2.005], [-6.015, 1.418, -2.005], [-2.005, -2.835, 0.0], [-4.01, -7.088, 0.0], [-6.015, -8.506, 0.0], [-4.01, -1.418, 0.0], [-6.015, 2.835, 0.0], [-8.019, -1.418, 0.0], [-10.024, -2.835, 0.0], [-8.019, 4.253, 0.0], [-6.015, -2.835, 0.0], [-8.019, -7.088, 0.0], [0.0, 0.0, 2.005], [-2.005, -4.253, 2.005], [-4.01, -5.671, 2.005], [-6.015, -9.924, 2.005], [-8.019, -5.671, 2.005], [-6.015, 1.418, 2.005], [-8.019, 0.0, 2.005], [-10.024, -4.253, 2.005], [-4.01, 0.0, 2.005], [-6.015, -4.253, 2.005], [-10.024, -2.835, 4.01], [-8.019, 4.253, 4.01], [-2.005, -2.835, 4.01], [-4.01, -7.088, 4.01], [-6.015, -2.835, 4.01], [-8.019, -7.088, 4.01], [-6.015, 2.835, 4.01], [-8.019, -1.418, 4.01], [-6.015, -8.506, 4.01], [-4.01, -1.418, 4.01], [-8.019, 0.0, 6.015], [-10.024, -4.253, 6.015], [0.0, 0.0, 6.015], [-2.005, -4.253, 6.015], [-4.01, 0.0, 6.015], [-6.015, -4.253, 6.015], [-8.019, -5.671, 6.015], [-6.015, 1.418, 6.015], [-4.01, -5.671, 6.015], [-2.005, 1.418, 6.015], [-8.064, -7.133, 7.913], [-7.964, -1.378, 8.02], [-4.007, -1.464, 8.05], [-3.953, -7.065, 8.046], [-8.097, 4.241, 8.083], [-5.984, -8.423, 7.908], [-6.087, 2.824, 8.022], [-6.027, -2.851, 8.013], [-9.945, -2.824, 8.046], [-2.013, -2.97, 8.121], [-3.939, 0.177, 9.876], [-7.976, -5.942, 9.978], [-3.909, -5.638, 10.038], [-2.068, 1.691, 9.936], [-0.522, -0.149, 10.143], [-7.958, -0.248, 10.219], [-6.006, -4.264, 10.067], [-6.032, 1.561, 10.189], [-1.845, -4.293, 10.311], [-9.46, -3.88, 10.337], [-7.256, -2.55, 11.462], [-5.123, 3.528, 11.64], [-10.72, -5.494, 11.793], [-3.03, -1.169, 11.826], [-4.802, -6.975, 11.977], [-8.264, 3.35, 12.61], [-3.94, -3.909, 12.795], [-10.002, -2.015, 12.865], [-5.829, -0.053, 12.88], [-7.609, -5.67, 12.969], [-5.86, -9.602, 12.893], [-4.766, 2.66, 14.046], [-8.884, 0.702, 14.043], [-6.954, -2.826, 14.064], [-11.018, -4.677, 14.134], [-2.919, -1.043, 14.28], [-4.84, -6.602, 14.379], [-6.976, 1.908, 15.288], [-0.742, -0.336, 15.338], [-8.901, -3.899, 15.357], [-4.976, -1.924, 15.368], [-6.89, -7.645, 15.408], [-2.767, -5.816, 15.454], [-1.898, -2.97, 16.642], [-7.892, -1.019, 16.64], [-5.901, -4.775, 16.651], [-3.884, -8.648, 16.664], [-9.881, -6.714, 16.6], [-3.904, 0.893, 16.624], [-0.881, -0.147, 17.865], [-6.917, 1.84, 17.849], [-4.909, -2.005, 17.862], [-2.877, -5.804, 17.938], [-8.923, -3.857, 17.87], [-6.901, -7.638, 17.905], [-2.898, -1.078, 19.081], [-8.906, 0.883, 19.159], [-6.963, -2.862, 19.136], [-4.902, -6.694, 19.157], [-10.898, -4.868, 19.122], [-4.91, 2.768, 19.133], [-3.951, -3.85, 20.37], [-9.921, -1.958, 20.409], [-7.907, -5.74, 20.388], [-5.828, -9.587, 20.349], [-7.907, 3.639, 20.488], [-5.902, -0.048, 20.3]]}, "structure_relaxed_in_r2scan": {"lattice_angstrom": [[-8.019, 5.671, 0.0], [-4.01, -11.341, 0.0], [-2.105, 4.525, 37.039]], "species": ["Ga", "Ga", "Ga", "Ga", "Ga", "Ga", "Ga", "As", "Ga", "Ga", "Ga", "Ga", "Ga", "La", "La", "La", "La", "La", "Ga", "As", "As", "Ga", "La", "As", "As", "Ga", "As", "As", "Ga", "As", "Ga", "Ga", "Ga", "Ga", "Ga", "As", "Ga", "Ga", "Ga", "As", "As", "As", "As", "Ga", "As", "Ga", "As", "Ga", "As", "Ga", "As", "Ga", "As", "Ga", "As", "Ga", "As", "Ga", "As", "Ga", "As", "Ga", "As", "Ga", "As", "Ga", "As", "Ga", "As", "Ga", "As", "Ga", "As", "Ga", "As", "Ga", "As", "Ga", "As", "Ga", "As", "Ga", "As", "Ga", "As", "Ga", "As", "Ga", "As", "Ga", "As", "Ga", "As", "Ga", "As", "Ga", "As", "Ga", "As", "Ga", "As", "Ga", "As", "Ga", "As", "Ga", "As", "Ga", "As", "Ga", "As", "Ga", "As", "As", "As", "As", "As", "As", "Ga", "Ga", "Ga", "Ga", "Ga", "Ga", "Ga", "Ga", "As", "Ga", "Ga", "As", "As", "As", "As", "Ga", "Ga", "Ga", "As", "As", "La", "La", "La", "La", "La", "La", "Ga", "Ga", "Ga", "Ga", "Ga", "Ga", "Ga", "Ga", "Ga", "Ga", "Ga", "Ga", "La", "La", "La", "La", "La", "La", "Ga", "Ga", "Ga", "Ga", "Ga", "Ga", "Ga", "Ga", "Ga", "Ga", "Ga", "Ga", "La", "La", "La", "La", "La", "La"], "cartesian_positions_angstrom": [[-8.845, 0.183, -15.472], [-4.705, 1.902, -15.449], [-2.809, -1.775, -15.425], [-4.873, -7.478, -15.463], [-10.721, -5.536, -15.412], [-6.635, -3.833, -15.355], [-0.754, -0.779, -14.377], [-8.08, -2.022, -14.281], [-6.82, 1.342, -14.231], [-3.115, -6.124, -14.332], [-6.849, -8.351, -14.132], [-4.461, -3.114, -14.063], [-8.738, -4.703, -14.019], [-3.54, 0.187, -12.957], [-1.623, -3.85, -12.826], [-5.918, -5.693, -12.819], [-4.045, -9.502, -12.768], [-5.739, 3.915, -12.73], [-6.802, -0.418, -12.498], [-0.634, -1.214, -11.983], [-3.114, -6.786, -11.942], [-4.962, -2.154, -11.636], [-8.459, -2.665, -11.331], [-5.824, 1.673, -10.222], [-2.115, 1.461, -10.176], [-8.049, -6.005, -10.311], [-5.869, -4.087, -10.159], [-10.194, -4.497, -10.024], [-7.864, 0.298, -10.153], [-1.913, -4.032, -9.903], [-4.094, -0.152, -9.958], [-3.776, -5.534, -9.9], [-0.272, -0.031, -9.815], [-10.069, -2.903, -8.085], [-6.083, -8.544, -8.087], [-8.028, -1.39, -8.182], [-5.913, 2.822, -8.056], [-6.034, -2.832, -8.007], [-1.985, -2.77, -7.907], [-4.044, -7.117, -8.038], [-7.984, -7.022, -8.024], [-7.976, 4.19, -7.927], [-4.028, -1.439, -7.927], [-4.01, 0.0, -6.015], [-6.015, -4.253, -6.015], [-8.019, -5.671, -6.015], [-6.015, 1.418, -6.015], [-4.01, -11.341, -6.015], [-2.005, -4.253, -6.015], [-4.01, -5.671, -6.015], [-2.005, 1.418, -6.015], [-8.019, 0.0, -6.015], [-10.024, -4.253, -6.015], [-6.015, -8.506, -4.01], [-4.01, -1.418, -4.01], [-6.015, -2.835, -4.01], [-8.019, -7.088, -4.01], [-10.024, -2.835, -4.01], [-8.019, 4.253, -4.01], [-2.005, -2.835, -4.01], [-4.01, -7.088, -4.01], [-6.015, 2.835, -4.01], [-8.019, -1.418, -4.01], [-4.01, -5.671, -2.005], [-2.005, 1.418, -2.005], [-4.01, 0.0, -2.005], [-6.015, -4.253, -2.005], [-8.019, 0.0, -2.005], [-10.024, -4.253, -2.005], [0.0, 0.0, -2.005], [-2.005, -4.253, -2.005], [-8.019, -5.671, -2.005], [-6.015, 1.418, -2.005], [-2.005, -2.835, 0.0], [-4.01, -7.088, 0.0], [-6.015, -8.506, 0.0], [-4.01, -1.418, 0.0], [-6.015, 2.835, 0.0], [-8.019, -1.418, 0.0], [-10.024, -2.835, 0.0], [-8.019, 4.253, 0.0], [-6.015, -2.835, 0.0], [-8.019, -7.088, 0.0], [0.0, 0.0, 2.005], [-2.005, -4.253, 2.005], [-4.01, -5.671, 2.005], [-6.015, -9.924, 2.005], [-8.019, -5.671, 2.005], [-6.015, 1.418, 2.005], [-8.019, 0.0, 2.005], [-10.024, -4.253, 2.005], [-4.01, 0.0, 2.005], [-6.015, -4.253, 2.005], [-10.024, -2.835, 4.01], [-8.019, 4.253, 4.01], [-2.005, -2.835, 4.01], [-4.01, -7.088, 4.01], [-6.015, -2.835, 4.01], [-8.019, -7.088, 4.01], [-6.015, 2.835, 4.01], [-8.019, -1.418, 4.01], [-6.015, -8.506, 4.01], [-4.01, -1.418, 4.01], [-8.019, 0.0, 6.015], [-10.024, -4.253, 6.015], [0.0, 0.0, 6.015], [-2.005, -4.253, 6.015], [-4.01, 0.0, 6.015], [-6.015, -4.253, 6.015], [-8.019, -5.671, 6.015], [-6.015, 1.418, 6.015], [-4.01, -5.671, 6.015], [-2.005, 1.418, 6.015], [-8.064, -7.132, 7.913], [-7.976, -1.374, 8.018], [-4.011, -1.448, 8.044], [-3.951, -7.062, 8.036], [-8.097, 4.239, 8.054], [-5.983, -8.417, 7.913], [-6.086, 2.821, 8.028], [-6.035, -2.838, 8.01], [-9.944, -2.836, 8.068], [-2.023, -2.97, 8.136], [-3.95, 0.191, 9.886], [-7.96, -5.946, 9.991], [-3.903, -5.626, 10.029], [-2.08, 1.689, 9.922], [-0.492, -0.12, 10.114], [-7.954, -0.247, 10.237], [-6.002, -4.262, 10.045], [-6.046, 1.562, 10.177], [-1.842, -4.285, 10.303], [-9.46, -3.895, 10.366], [-7.193, -2.585, 11.5], [-5.14, 3.508, 11.636], [-10.726, -5.496, 11.814], [-3.055, -1.159, 11.834], [-4.793, -6.961, 11.949], [-8.296, 3.314, 12.601], [-3.919, -3.918, 12.874], [-9.995, -1.999, 12.88], [-5.823, -0.039, 12.907], [-7.614, -5.659, 12.98], [-5.889, -9.62, 12.902], [-4.748, 2.591, 14.048], [-8.908, 0.734, 14.069], [-6.876, -2.897, 14.083], [-11.031, -4.644, 14.138], [-2.885, -1.104, 14.281], [-4.849, -6.623, 14.362], [-6.974, 1.94, 15.288], [-0.802, -0.229, 15.357], [-8.903, -3.874, 15.357], [-4.955, -1.913, 15.38], [-6.933, -7.608, 15.39], [-2.799, -5.814, 15.453], [-1.904, -2.986, 16.621], [-7.882, -1.009, 16.602], [-5.908, -4.786, 16.637], [-3.874, -8.651, 16.679], [-9.872, -6.718, 16.619], [-3.9, 0.857, 16.637], [-0.892, -0.098, 17.859], [-6.907, 1.844, 17.843], [-4.908, -1.968, 17.863], [-2.9, -5.756, 17.914], [-8.893, -3.913, 17.866], [-6.914, -7.6, 17.889], [-2.86, -1.129, 19.073], [-8.915, 0.894, 19.121], [-6.929, -2.906, 19.084], [-4.884, -6.731, 19.129], [-10.894, -4.858, 19.106], [-4.863, 2.705, 19.112], [-3.954, -3.869, 20.366], [-9.922, -1.978, 20.368], [-7.885, -5.759, 20.368], [-5.828, -9.562, 20.307], [-7.917, 3.638, 20.445], [-5.93, -0.075, 20.24]]}}, {"contact_face": "(10-10)", "contact_strains_percent": [1.5, -3.2], "area_angstrom2": 113.7, "formula": "As65Ga96La25", "electron_barrier_eV": 0.54, "hole_barrier_eV": 0.69, "interface_energy_J_per_m2": 0.46, "k_mesh": [4, 2, 1], "largest_force_eV_per_angstrom": 0.075, "relaxation_settled": true, "thickest_mixed_layer_angstrom": 2.4, "contact_atoms": 61, "contact_atoms_over_3.6_angstrom_from_the_semiconductors": 37, "structure_from_the_learned_potential": {"lattice_angstrom": [[-8.019, 5.671, 0.0], [-4.01, -11.341, 0.0], [-1.667, -0.751, 38.518]], "species": ["Ga", "Ga", "Ga", "Ga", "Ga", "Ga", "Ga", "Ga", "Ga", "Ga", "Ga", "Ga", "La", "La", "La", "La", "La", "La", "As", "As", "As", "As", "Ga", "As", "As", "As", "As", "As", "Ga", "Ga", "Ga", "Ga", "Ga", "Ga", "Ga", "Ga", "Ga", "Ga", "As", "As", "As", "As", "As", "Ga", "As", "Ga", "As", "Ga", "As", "Ga", "As", "Ga", "As", "Ga", "As", "Ga", "As", "Ga", "As", "Ga", "As", "Ga", "As", "Ga", "As", "Ga", "As", "Ga", "As", "Ga", "As", "Ga", "As", "Ga", "As", "Ga", "As", "Ga", "As", "Ga", "As", "Ga", "As", "Ga", "As", "Ga", "As", "Ga", "As", "Ga", "As", "Ga", "As", "Ga", "As", "Ga", "As", "Ga", "As", "Ga", "As", "Ga", "As", "Ga", "As", "Ga", "As", "Ga", "As", "Ga", "As", "Ga", "As", "As", "As", "As", "As", "Ga", "Ga", "As", "Ga", "Ga", "Ga", "Ga", "Ga", "Ga", "As", "Ga", "As", "As", "Ga", "As", "As", "La", "As", "As", "Ga", "As", "Ga", "Ga", "As", "Ga", "As", "As", "La", "La", "La", "La", "La", "La", "Ga", "Ga", "Ga", "Ga", "Ga", "Ga", "Ga", "Ga", "Ga", "Ga", "Ga", "Ga", "La", "La", "La", "La", "La", "La", "Ga", "Ga", "Ga", "Ga", "Ga", "Ga", "Ga", "Ga", "Ga", "Ga", "Ga", "Ga", "La", "La", "La", "La", "La", "La"], "cartesian_positions_angstrom": [[-10.531, -1.975, -15.631], [-8.575, -5.668, -15.564], [-8.547, 3.629, -15.563], [-4.65, -3.783, -15.535], [-2.456, 1.863, -15.472], [-6.602, -0.056, -15.451], [-3.813, -5.873, -14.595], [-1.8, -0.278, -14.419], [-7.776, -7.674, -14.424], [-10.192, -4.112, -14.425], [-7.725, 1.756, -14.159], [-5.815, -2.016, -14.13], [-6.526, -4.918, -13.024], [-8.796, -0.986, -13.055], [-2.726, -3.116, -12.928], [-6.469, 4.497, -12.936], [-4.522, 0.911, -12.762], [-4.814, -8.872, -12.728], [-9.248, -3.774, -12.193], [-3.674, -6.219, -12.23], [-1.233, -0.792, -12.103], [-7.599, -7.533, -11.963], [-5.894, -1.713, -11.507], [-1.789, -4.197, -10.167], [-6.028, 1.62, -10.123], [-2.219, 1.492, -10.079], [-5.999, -3.999, -10.104], [-10.118, -4.496, -10.023], [-7.753, -0.092, -10.081], [-7.942, -5.757, -10.054], [-3.905, -5.357, -9.93], [-4.236, -0.139, -9.923], [-0.331, 0.026, -9.907], [-1.923, -2.916, -8.065], [-10.042, -2.812, -8.053], [-6.049, -8.523, -8.032], [-5.968, 2.837, -8.042], [-6.041, -2.809, -7.95], [-4.043, -7.062, -8.106], [-8.017, -1.413, -8.025], [-8.0, 4.232, -7.996], [-7.987, -7.072, -7.998], [-3.981, -1.496, -7.952], [-4.01, 0.0, -6.015], [-6.015, -4.253, -6.015], [-8.019, -5.671, -6.015], [-6.015, 1.418, -6.015], [-4.01, -11.341, -6.015], [-2.005, -4.253, -6.015], [-4.01, -5.671, -6.015], [-2.005, 1.418, -6.015], [-8.019, 0.0, -6.015], [-10.024, -4.253, -6.015], [-6.015, -8.506, -4.01], [-4.01, -1.418, -4.01], [-6.015, -2.835, -4.01], [-8.019, -7.088, -4.01], [-10.024, -2.835, -4.01], [-8.019, 4.253, -4.01], [-2.005, -2.835, -4.01], [-4.01, -7.088, -4.01], [-6.015, 2.835, -4.01], [-8.019, -1.418, -4.01], [-4.01, -5.671, -2.005], [-2.005, 1.418, -2.005], [-4.01, 0.0, -2.005], [-6.015, -4.253, -2.005], [-8.019, 0.0, -2.005], [-10.024, -4.253, -2.005], [0.0, 0.0, -2.005], [-2.005, -4.253, -2.005], [-8.019, -5.671, -2.005], [-6.015, 1.418, -2.005], [-2.005, -2.835, 0.0], [-4.01, -7.088, 0.0], [-6.015, -8.506, 0.0], [-4.01, -1.418, 0.0], [-6.015, 2.835, 0.0], [-8.019, -1.418, 0.0], [-10.024, -2.835, 0.0], [-8.019, 4.253, 0.0], [-6.015, -2.835, 0.0], [-8.019, -7.088, 0.0], [0.0, 0.0, 2.005], [-2.005, -4.253, 2.005], [-4.01, -5.671, 2.005], [-6.015, -9.924, 2.005], [-8.019, -5.671, 2.005], [-6.015, 1.418, 2.005], [-8.019, 0.0, 2.005], [-10.024, -4.253, 2.005], [-4.01, 0.0, 2.005], [-6.015, -4.253, 2.005], [-10.024, -2.835, 4.01], [-8.019, 4.253, 4.01], [-2.005, -2.835, 4.01], [-4.01, -7.088, 4.01], [-6.015, -2.835, 4.01], [-8.019, -7.088, 4.01], [-6.015, 2.835, 4.01], [-8.019, -1.418, 4.01], [-6.015, -8.506, 4.01], [-4.01, -1.418, 4.01], [-8.019, 0.0, 6.015], [-10.024, -4.253, 6.015], [0.0, 0.0, 6.015], [-2.005, -4.253, 6.015], [-4.01, 0.0, 6.015], [-6.015, -4.253, 6.015], [-8.019, -5.671, 6.015], [-6.015, 1.418, 6.015], [-4.01, -5.671, 6.015], [-2.005, 1.418, 6.015], [-3.95, -1.479, 7.91], [-3.975, -7.07, 8.043], [-7.99, -7.082, 8.031], [-8.016, 4.2, 8.056], [-6.074, -2.647, 7.892], [-5.947, -8.444, 7.936], [-8.118, -1.329, 8.131], [-6.077, 2.707, 8.028], [-2.008, -2.955, 8.136], [-9.985, -2.92, 8.139], [-7.707, -5.203, 9.767], [-3.96, -0.07, 9.833], [-4.343, -5.487, 9.878], [-1.931, 1.357, 9.815], [-7.868, 5.676, 10.023], [-5.931, -3.643, 10.079], [-6.056, 1.194, 10.037], [-8.179, -0.062, 10.366], [-9.903, -4.193, 10.329], [-2.204, -4.277, 10.36], [-5.104, 3.737, 10.918], [-6.225, -6.49, 11.509], [-7.933, 4.111, 12.001], [-6.211, -8.985, 11.975], [-3.485, -0.847, 12.078], [-3.154, -3.243, 12.566], [-5.826, -4.404, 12.841], [-8.264, -0.826, 12.95], [-4.358, 1.283, 13.067], [-4.123, -8.599, 13.282], [-10.096, -6.386, 13.396], [-9.264, -3.59, 13.834], [-7.347, 1.949, 14.071], [-5.482, -1.71, 14.172], [-1.282, 0.022, 14.185], [-3.215, -5.811, 14.206], [-7.265, -7.487, 14.411], [-2.432, -2.891, 15.284], [-6.507, -4.687, 15.388], [-4.432, 0.984, 15.538], [-8.504, -0.96, 15.549], [-4.508, -8.57, 15.686], [-6.584, 4.618, 15.731], [-3.268, -0.903, 16.645], [-9.289, 1.076, 16.67], [-5.202, -6.431, 16.722], [-7.182, -2.709, 16.708], [-11.14, -4.582, 16.781], [-5.199, 2.916, 16.825], [-8.342, -5.583, 17.97], [-6.366, 0.087, 17.963], [-2.363, 1.925, 18.018], [-10.353, -1.828, 17.987], [-4.343, -3.713, 17.924], [-8.412, 3.831, 17.999], [-11.376, -4.675, 19.23], [-9.404, 0.992, 19.202], [-5.431, 2.871, 19.28], [-5.381, -6.54, 19.221], [-7.402, -2.777, 19.215], [-3.425, -0.922, 19.19], [-6.393, 4.794, 20.489], [-8.346, -0.873, 20.499], [-4.428, 0.957, 20.518], [-4.367, -8.452, 20.434], [-6.357, -4.63, 20.477], [-2.415, -2.803, 20.458], [-7.394, -7.488, 21.648], [-5.376, -1.825, 21.769], [-1.368, 0.045, 21.644], [-9.352, -3.683, 21.773], [-3.323, -5.595, 21.714], [-7.379, 1.947, 21.767]]}, "structure_relaxed_in_r2scan": {"lattice_angstrom": [[-8.019, 5.671, 0.0], [-4.01, -11.341, 0.0], [-1.667, -0.795, 38.565]], "species": ["Ga", "Ga", "Ga", "Ga", "Ga", "Ga", "Ga", "Ga", "Ga", "Ga", "Ga", "Ga", "La", "La", "La", "La", "La", "La", "As", "As", "As", "As", "Ga", "As", "As", "As", "As", "As", "Ga", "Ga", "Ga", "Ga", "Ga", "Ga", "Ga", "Ga", "Ga", "Ga", "As", "As", "As", "As", "As", "Ga", "As", "Ga", "As", "Ga", "As", "Ga", "As", "Ga", "As", "Ga", "As", "Ga", "As", "Ga", "As", "Ga", "As", "Ga", "As", "Ga", "As", "Ga", "As", "Ga", "As", "Ga", "As", "Ga", "As", "Ga", "As", "Ga", "As", "Ga", "As", "Ga", "As", "Ga", "As", "Ga", "As", "Ga", "As", "Ga", "As", "Ga", "As", "Ga", "As", "Ga", "As", "Ga", "As", "Ga", "As", "Ga", "As", "Ga", "As", "Ga", "As", "Ga", "As", "Ga", "As", "Ga", "As", "Ga", "As", "As", "As", "As", "As", "Ga", "Ga", "As", "Ga", "Ga", "Ga", "Ga", "Ga", "Ga", "As", "Ga", "As", "As", "Ga", "As", "As", "La", "As", "As", "Ga", "As", "Ga", "Ga", "As", "Ga", "As", "As", "La", "La", "La", "La", "La", "La", "Ga", "Ga", "Ga", "Ga", "Ga", "Ga", "Ga", "Ga", "Ga", "Ga", "Ga", "Ga", "La", "La", "La", "La", "La", "La", "Ga", "Ga", "Ga", "Ga", "Ga", "Ga", "Ga", "Ga", "Ga", "Ga", "Ga", "Ga", "La", "La", "La", "La", "La", "La"], "cartesian_positions_angstrom": [[-10.552, -1.975, -15.637], [-8.662, -5.734, -15.604], [-8.68, 3.571, -15.599], [-4.74, -3.828, -15.566], [-2.825, 1.692, -15.482], [-6.727, -0.101, -15.512], [-3.889, -5.901, -14.621], [-1.462, -0.102, -14.445], [-7.579, -7.573, -14.433], [-10.117, -4.076, -14.46], [-7.62, 1.814, -14.177], [-5.737, -1.971, -14.161], [-6.608, -4.855, -13.061], [-8.83, -0.929, -13.102], [-2.722, -3.096, -12.973], [-6.497, 4.534, -12.928], [-4.616, 0.911, -12.881], [-4.78, -8.781, -12.712], [-9.372, -3.669, -12.164], [-3.717, -6.06, -12.246], [-1.291, -0.75, -12.096], [-7.643, -7.527, -11.963], [-5.944, -1.722, -11.503], [-1.805, -4.167, -10.16], [-6.03, 1.657, -10.161], [-2.195, 1.495, -10.057], [-6.024, -4.005, -10.088], [-10.09, -4.539, -9.997], [-7.753, -0.058, -10.079], [-7.924, -5.791, -10.029], [-3.917, -5.33, -9.88], [-4.231, -0.112, -9.963], [-0.321, 0.021, -9.892], [-1.933, -2.899, -8.062], [-10.04, -2.825, -8.053], [-6.039, -8.526, -8.027], [-5.975, 2.818, -8.052], [-6.052, -2.795, -7.944], [-4.039, -7.066, -8.094], [-8.032, -1.4, -8.027], [-7.995, 4.223, -7.98], [-7.986, -7.094, -7.971], [-3.988, -1.475, -7.972], [-4.01, 0.0, -6.015], [-6.015, -4.253, -6.015], [-8.019, -5.671, -6.015], [-6.015, 1.418, -6.015], [-4.01, -11.341, -6.015], [-2.005, -4.253, -6.015], [-4.01, -5.671, -6.015], [-2.005, 1.418, -6.015], [-8.019, 0.0, -6.015], [-10.024, -4.253, -6.015], [-6.015, -8.506, -4.01], [-4.01, -1.418, -4.01], [-6.015, -2.835, -4.01], [-8.019, -7.088, -4.01], [-10.024, -2.835, -4.01], [-8.019, 4.253, -4.01], [-2.005, -2.835, -4.01], [-4.01, -7.088, -4.01], [-6.015, 2.835, -4.01], [-8.019, -1.418, -4.01], [-4.01, -5.671, -2.005], [-2.005, 1.418, -2.005], [-4.01, 0.0, -2.005], [-6.015, -4.253, -2.005], [-8.019, 0.0, -2.005], [-10.024, -4.253, -2.005], [0.0, 0.0, -2.005], [-2.005, -4.253, -2.005], [-8.019, -5.671, -2.005], [-6.015, 1.418, -2.005], [-2.005, -2.835, 0.0], [-4.01, -7.088, 0.0], [-6.015, -8.506, 0.0], [-4.01, -1.418, 0.0], [-6.015, 2.835, 0.0], [-8.019, -1.418, 0.0], [-10.024, -2.835, 0.0], [-8.019, 4.253, 0.0], [-6.015, -2.835, 0.0], [-8.019, -7.088, 0.0], [0.0, 0.0, 2.005], [-2.005, -4.253, 2.005], [-4.01, -5.671, 2.005], [-6.015, -9.924, 2.005], [-8.019, -5.671, 2.005], [-6.015, 1.418, 2.005], [-8.019, 0.0, 2.005], [-10.024, -4.253, 2.005], [-4.01, 0.0, 2.005], [-6.015, -4.253, 2.005], [-10.024, -2.835, 4.01], [-8.019, 4.253, 4.01], [-2.005, -2.835, 4.01], [-4.01, -7.088, 4.01], [-6.015, -2.835, 4.01], [-8.019, -7.088, 4.01], [-6.015, 2.835, 4.01], [-8.019, -1.418, 4.01], [-6.015, -8.506, 4.01], [-4.01, -1.418, 4.01], [-8.019, 0.0, 6.015], [-10.024, -4.253, 6.015], [0.0, 0.0, 6.015], [-2.005, -4.253, 6.015], [-4.01, 0.0, 6.015], [-6.015, -4.253, 6.015], [-8.019, -5.671, 6.015], [-6.015, 1.418, 6.015], [-4.01, -5.671, 6.015], [-2.005, 1.418, 6.015], [-3.951, -1.478, 7.898], [-3.974, -7.067, 8.043], [-8.009, -7.07, 8.039], [-8.028, 4.213, 8.044], [-6.068, -2.662, 7.876], [-5.965, -8.439, 7.955], [-8.116, -1.336, 8.115], [-6.084, 2.728, 8.016], [-2.006, -2.952, 8.136], [-9.992, -2.924, 8.146], [-7.7, -5.181, 9.777], [-3.963, -0.069, 9.831], [-4.313, -5.454, 9.876], [-1.931, 1.353, 9.827], [-7.863, 5.676, 10.034], [-5.917, -3.626, 10.042], [-6.056, 1.195, 9.988], [-8.166, -0.068, 10.371], [-9.907, -4.185, 10.336], [-2.172, -4.244, 10.361], [-5.034, 3.67, 10.984], [-6.167, -6.452, 11.536], [-7.918, 4.027, 11.938], [-6.213, -8.979, 12.0], [-3.512, -0.874, 12.076], [-3.113, -3.23, 12.63], [-6.067, -4.4, 12.965], [-8.339, -0.797, 12.979], [-4.334, 1.24, 13.095], [-4.139, -8.621, 13.302], [-10.145, -6.412, 13.396], [-9.273, -3.618, 13.911], [-7.377, 1.939, 14.12], [-5.502, -1.737, 14.214], [-1.3, -0.015, 14.148], [-3.298, -5.831, 14.215], [-7.304, -7.507, 14.446], [-2.286, -2.833, 15.368], [-6.365, -4.723, 15.488], [-4.314, 0.965, 15.562], [-8.422, -0.936, 15.574], [-4.444, -8.569, 15.706], [-6.504, 4.632, 15.747], [-3.366, -0.986, 16.722], [-9.424, 0.964, 16.728], [-5.305, -6.555, 16.81], [-7.265, -2.791, 16.742], [-11.246, -4.667, 16.822], [-5.255, 2.841, 16.83], [-8.335, -5.65, 18.025], [-6.352, 0.024, 18.0], [-2.364, 1.894, 18.062], [-10.361, -1.861, 18.023], [-4.351, -3.754, 17.964], [-8.408, 3.786, 18.029], [-11.384, -4.712, 19.263], [-9.341, 0.952, 19.238], [-5.409, 2.826, 19.291], [-5.344, -6.578, 19.282], [-7.368, -2.812, 19.241], [-3.426, -0.974, 19.25], [-6.375, 4.752, 20.492], [-8.3, -0.92, 20.528], [-4.303, 0.966, 20.548], [-4.344, -8.479, 20.483], [-6.347, -4.671, 20.51], [-2.325, -2.819, 20.481], [-7.398, -7.535, 21.632], [-5.356, -1.876, 21.797], [-1.356, 0.013, 21.65], [-9.373, -3.73, 21.762], [-3.311, -5.639, 21.738], [-7.368, 1.913, 21.784]]}}, {"contact_face": "(10-11)", "contact_strains_percent": [-2.8, -6.7], "area_angstrom2": 90.9, "formula": "As55Ga81La21", "electron_barrier_eV": 0.44, "hole_barrier_eV": 0.79, "interface_energy_J_per_m2": 0.24, "k_mesh": [4, 2, 1], "largest_force_eV_per_angstrom": 0.089, "relaxation_settled": true, "thickest_mixed_layer_angstrom": 3.1, "contact_atoms": 51, "contact_atoms_over_3.6_angstrom_from_the_semiconductors": 26, "structure_from_the_learned_potential": {"lattice_angstrom": [[8.019, 0.0, 0.0], [0.0, 11.341, 0.0], [0.053, 1.183, 39.888]], "species": ["La", "La", "La", "La", "Ga", "Ga", "Ga", "Ga", "Ga", "Ga", "As", "Ga", "La", "La", "La", "La", "As", "As", "As", "Ga", "Ga", "Ga", "La", "As", "As", "As", "As", "Ga", "Ga", "Ga", "Ga", "Ga", "Ga", "Ga", "As", "Ga", "As", "As", "As", "Ga", "As", "Ga", "As", "Ga", "As", "Ga", "As", "Ga", "As", "Ga", "As", "Ga", "As", "Ga", "As", "Ga", "As", "Ga", "As", "Ga", "As", "Ga", "As", "Ga", "As", "Ga", "As", "Ga", "As", "Ga", "As", "Ga", "As", "Ga", "As", "Ga", "As", "Ga", "As", "Ga", "As", "Ga", "As", "Ga", "As", "Ga", "As", "Ga", "As", "Ga", "As", "Ga", "As", "Ga", "As", "As", "As", "As", "As", "Ga", "Ga", "Ga", "Ga", "Ga", "Ga", "As", "As", "Ga", "Ga", "As", "As", "Ga", "As", "As", "Ga", "Ga", "As", "As", "Ga", "As", "As", "La", "La", "La", "La", "Ga", "As", "Ga", "Ga", "Ga", "Ga", "Ga", "Ga", "La", "La", "La", "La", "Ga", "Ga", "Ga", "Ga", "Ga", "Ga", "Ga", "Ga", "La", "La", "La", "La", "Ga", "Ga", "Ga", "Ga", "Ga", "Ga", "Ga", "Ga"], "cartesian_positions_angstrom": [[5.966, 4.784, -16.505], [1.934, 4.794, -16.495], [7.938, 10.446, -16.415], [3.958, 10.419, -16.292], [3.918, 2.098, -15.778], [5.966, 7.836, -15.777], [7.939, 2.08, -15.747], [1.963, 7.893, -15.637], [3.952, 4.039, -14.354], [7.956, 3.98, -14.277], [6.143, 9.56, -14.048], [1.645, 9.766, -14.016], [5.862, 1.523, -13.338], [1.946, 1.553, -13.252], [7.951, 7.085, -13.241], [3.929, 7.252, -13.095], [1.98, 4.803, -13.114], [5.925, 4.815, -13.102], [3.546, 10.422, -12.207], [3.944, 3.491, -11.636], [1.222, 9.478, -11.579], [7.846, 3.446, -11.612], [6.144, 9.792, -10.867], [1.94, 7.112, -10.268], [5.984, 6.932, -10.213], [6.128, 1.515, -10.178], [2.038, 1.847, -10.07], [3.941, 5.487, -10.119], [8.024, 5.466, -10.124], [3.866, 11.622, -9.959], [0.385, 11.446, -10.028], [1.993, 8.417, -8.116], [6.013, 8.382, -8.068], [6.032, 2.827, -8.029], [4.0, 9.902, -8.103], [2.005, 2.952, -7.906], [8.036, 9.912, -8.046], [4.033, 4.288, -7.984], [8.003, 4.294, -7.977], [0.0, 0.0, -6.015], [6.015, 7.088, -6.015], [0.0, 5.671, -6.015], [6.015, 1.418, -6.015], [4.01, 0.0, -6.015], [2.005, 7.088, -6.015], [4.01, 5.671, -6.015], [2.005, 1.418, -6.015], [2.005, 2.835, -4.01], [0.0, 9.924, -4.01], [2.005, 8.506, -4.01], [0.0, 4.253, -4.01], [6.015, 2.835, -4.01], [4.01, 9.924, -4.01], [6.015, 8.506, -4.01], [4.01, 4.253, -4.01], [4.01, 5.671, -2.005], [2.005, 1.418, -2.005], [4.01, 11.341, -2.005], [2.005, 7.088, -2.005], [8.019, 5.671, -2.005], [6.015, 1.418, -2.005], [8.019, 11.341, -2.005], [6.015, 7.088, -2.005], [6.015, 8.506, 0.0], [4.01, 4.253, 0.0], [6.015, 2.835, 0.0], [4.01, 9.924, 0.0], [2.005, 8.506, 0.0], [0.0, 4.253, 0.0], [2.005, 2.835, 0.0], [0.0, 9.924, 0.0], [0.0, 0.0, 2.005], [6.015, 7.088, 2.005], [0.0, 5.671, 2.005], [6.015, 1.418, 2.005], [4.01, 0.0, 2.005], [2.005, 7.088, 2.005], [4.01, 5.671, 2.005], [2.005, 1.418, 2.005], [2.005, 2.835, 4.01], [0.0, 9.924, 4.01], [2.005, 8.506, 4.01], [0.0, 4.253, 4.01], [6.015, 2.835, 4.01], [4.01, 9.924, 4.01], [6.015, 8.506, 4.01], [4.01, 4.253, 4.01], [4.01, 5.671, 6.015], [2.005, 1.418, 6.015], [4.01, 0.0, 6.015], [2.005, 7.088, 6.015], [0.0, 5.671, 6.015], [6.015, 1.418, 6.015], [0.0, 0.0, 6.015], [6.015, 7.088, 6.015], [4.002, 9.886, 7.986], [0.004, 9.885, 7.985], [0.0, 4.276, 8.037], [4.005, 4.277, 8.038], [2.003, 2.875, 7.98], [6.012, 2.868, 7.996], [6.012, 8.471, 8.031], [2.003, 8.449, 8.095], [0.008, 11.344, 9.921], [3.994, 11.343, 9.922], [2.001, 1.423, 9.958], [6.01, 1.402, 9.968], [0.039, 5.647, 10.083], [3.96, 5.646, 10.086], [6.009, 7.01, 10.063], [2.0, 7.1, 10.227], [6.009, 8.801, 11.678], [0.044, 10.0, 11.929], [3.955, 10.001, 11.931], [1.999, 2.798, 11.951], [6.01, 2.797, 11.951], [4.019, 4.294, 12.155], [7.999, 4.295, 12.153], [1.999, 8.483, 12.372], [1.992, 1.432, 14.077], [6.002, 1.458, 14.078], [1.989, 4.702, 14.528], [6.0, 4.864, 14.578], [7.959, 10.373, 14.788], [4.049, 10.375, 14.79], [1.982, 7.739, 15.024], [6.0, 7.929, 15.271], [8.005, 2.113, 15.399], [3.999, 2.114, 15.397], [3.998, 4.047, 16.865], [8.006, 4.045, 16.868], [1.991, 9.542, 16.894], [6.004, 9.584, 17.131], [0.001, 7.054, 17.549], [3.998, 7.056, 17.554], [6.005, 1.37, 17.685], [1.995, 1.359, 17.673], [3.938, 10.118, 18.235], [8.066, 10.121, 18.239], [6.0, 4.475, 18.158], [1.994, 4.466, 18.162], [3.986, 0.526, 19.967], [8.016, 0.534, 19.972], [6.003, 6.259, 19.874], [1.996, 6.237, 19.888], [-0.015, 3.657, 20.496], [4.001, 3.656, 20.511], [2.003, 9.328, 20.583], [6.013, 9.329, 20.567], [5.988, 1.06, 21.19], [2.0, 1.067, 21.206], [8.014, 6.795, 21.106], [3.998, 6.789, 21.118], [5.99, 2.865, 22.854], [1.971, 2.886, 22.834], [8.065, 8.493, 22.945], [3.97, 8.517, 22.939]]}, "structure_relaxed_in_r2scan": {"lattice_angstrom": [[8.019, 0.0, 0.0], [0.0, 11.341, 0.0], [0.057, 1.216, 39.899]], "species": ["La", "La", "La", "La", "Ga", "Ga", "Ga", "Ga", "Ga", "Ga", "As", "Ga", "La", "La", "La", "La", "As", "As", "As", "Ga", "Ga", "Ga", "La", "As", "As", "As", "As", "Ga", "Ga", "Ga", "Ga", "Ga", "Ga", "Ga", "As", "Ga", "As", "As", "As", "Ga", "As", "Ga", "As", "Ga", "As", "Ga", "As", "Ga", "As", "Ga", "As", "Ga", "As", "Ga", "As", "Ga", "As", "Ga", "As", "Ga", "As", "Ga", "As", "Ga", "As", "Ga", "As", "Ga", "As", "Ga", "As", "Ga", "As", "Ga", "As", "Ga", "As", "Ga", "As", "Ga", "As", "Ga", "As", "Ga", "As", "Ga", "As", "Ga", "As", "Ga", "As", "Ga", "As", "Ga", "As", "As", "As", "As", "As", "Ga", "Ga", "Ga", "Ga", "Ga", "Ga", "As", "As", "Ga", "Ga", "As", "As", "Ga", "As", "As", "Ga", "Ga", "As", "As", "Ga", "As", "As", "La", "La", "La", "La", "Ga", "As", "Ga", "Ga", "Ga", "Ga", "Ga", "Ga", "La", "La", "La", "La", "Ga", "Ga", "Ga", "Ga", "Ga", "Ga", "Ga", "Ga", "La", "La", "La", "La", "Ga", "Ga", "Ga", "Ga", "Ga", "Ga", "Ga", "Ga"], "cartesian_positions_angstrom": [[5.95, 4.794, -16.512], [1.933, 4.788, -16.513], [7.93, 10.447, -16.433], [3.971, 10.428, -16.296], [3.936, 2.185, -15.801], [5.956, 7.912, -15.835], [7.95, 2.161, -15.788], [1.959, 7.97, -15.695], [3.935, 4.149, -14.398], [7.954, 4.107, -14.377], [6.211, 9.588, -14.048], [1.658, 9.821, -14.033], [5.894, 1.57, -13.38], [1.945, 1.602, -13.283], [7.92, 7.113, -13.309], [3.938, 7.262, -13.245], [1.95, 4.809, -13.086], [5.927, 4.815, -13.107], [3.535, 10.443, -12.239], [3.988, 3.504, -11.617], [1.222, 9.465, -11.585], [7.89, 3.499, -11.623], [6.15, 9.78, -10.983], [1.965, 7.146, -10.264], [5.99, 6.948, -10.205], [6.094, 1.499, -10.184], [2.031, 1.826, -10.065], [3.948, 5.504, -10.111], [8.039, 5.512, -10.117], [3.862, 11.607, -9.921], [0.349, 11.454, -10.014], [1.987, 8.421, -8.12], [6.012, 8.382, -8.074], [6.027, 2.821, -8.049], [3.999, 9.898, -8.079], [2.001, 2.948, -7.917], [8.023, 9.91, -8.038], [4.03, 4.286, -7.976], [8.001, 4.296, -7.981], [0.0, 0.0, -6.015], [6.015, 7.088, -6.015], [0.0, 5.671, -6.015], [6.015, 1.418, -6.015], [4.01, 0.0, -6.015], [2.005, 7.088, -6.015], [4.01, 5.671, -6.015], [2.005, 1.418, -6.015], [2.005, 2.835, -4.01], [0.0, 9.924, -4.01], [2.005, 8.506, -4.01], [0.0, 4.253, -4.01], [6.015, 2.835, -4.01], [4.01, 9.924, -4.01], [6.015, 8.506, -4.01], [4.01, 4.253, -4.01], [4.01, 5.671, -2.005], [2.005, 1.418, -2.005], [4.01, 11.341, -2.005], [2.005, 7.088, -2.005], [8.019, 5.671, -2.005], [6.015, 1.418, -2.005], [8.019, 11.341, -2.005], [6.015, 7.088, -2.005], [6.015, 8.506, 0.0], [4.01, 4.253, 0.0], [6.015, 2.835, 0.0], [4.01, 9.924, 0.0], [2.005, 8.506, 0.0], [0.0, 4.253, 0.0], [2.005, 2.835, 0.0], [0.0, 9.924, 0.0], [0.0, 0.0, 2.005], [6.015, 7.088, 2.005], [0.0, 5.671, 2.005], [6.015, 1.418, 2.005], [4.01, 0.0, 2.005], [2.005, 7.088, 2.005], [4.01, 5.671, 2.005], [2.005, 1.418, 2.005], [2.005, 2.835, 4.01], [0.0, 9.924, 4.01], [2.005, 8.506, 4.01], [0.0, 4.253, 4.01], [6.015, 2.835, 4.01], [4.01, 9.924, 4.01], [6.015, 8.506, 4.01], [4.01, 4.253, 4.01], [4.01, 5.671, 6.015], [2.005, 1.418, 6.015], [4.01, 0.0, 6.015], [2.005, 7.088, 6.015], [0.0, 5.671, 6.015], [6.015, 1.418, 6.015], [0.0, 0.0, 6.015], [6.015, 7.088, 6.015], [4.003, 9.894, 7.987], [0.004, 9.894, 7.988], [0.002, 4.273, 8.033], [4.005, 4.273, 8.033], [2.004, 2.869, 7.986], [6.013, 2.863, 8.004], [6.013, 8.48, 8.032], [2.003, 8.458, 8.092], [0.008, 11.343, 9.941], [3.998, 11.343, 9.941], [2.003, 1.421, 9.964], [6.012, 1.406, 9.978], [0.048, 5.64, 10.086], [3.956, 5.641, 10.086], [6.012, 6.991, 10.034], [2.002, 7.104, 10.195], [6.011, 8.801, 11.632], [0.05, 9.978, 11.925], [3.953, 9.978, 11.925], [2.002, 2.812, 11.947], [6.012, 2.827, 11.952], [4.02, 4.309, 12.151], [8.004, 4.307, 12.151], [2.001, 8.452, 12.366], [1.998, 1.479, 14.107], [6.008, 1.524, 14.102], [2.002, 4.717, 14.561], [6.008, 4.969, 14.622], [7.956, 10.445, 14.801], [4.063, 10.443, 14.802], [1.991, 7.716, 15.006], [6.008, 8.01, 15.277], [8.011, 2.189, 15.42], [4.006, 2.188, 15.42], [3.999, 4.099, 16.917], [8.017, 4.097, 16.92], [1.998, 9.552, 16.92], [6.01, 9.617, 17.158], [-0.014, 7.139, 17.58], [4.012, 7.14, 17.585], [6.01, 1.434, 17.658], [1.997, 1.439, 17.652], [3.94, 10.243, 18.199], [8.079, 10.243, 18.202], [6.006, 4.578, 18.145], [1.999, 4.534, 18.189], [3.998, 0.49, 20.051], [8.022, 0.496, 20.058], [6.01, 6.169, 20.009], [2.0, 6.181, 20.002], [-0.006, 3.709, 20.538], [4.002, 3.718, 20.541], [2.0, 9.382, 20.582], [6.013, 9.387, 20.583], [5.995, 1.241, 21.09], [2.013, 1.222, 21.122], [8.014, 6.967, 21.025], [4.007, 6.966, 21.032], [6.0, 2.865, 22.92], [1.996, 2.856, 22.918], [8.06, 8.526, 22.963], [3.968, 8.565, 22.947]]}}], "notes_on_the_results": {"notes": ["in all of its cells the two crystals have mixed, so the interface isn't abrupt: the barrier there is that of the mixed layer found, and not of the contact's own crystal and face, and the interface energy includes the heat of that reaction, as far as this thin cell and short search let it go", "the search could add or remove atoms at the chemical potentials given, as if from a reservoir, and the interface energy includes what that gained; had the two crystals been their only source, with pure elements left over, the same cells would give 0.90 J/m², or less if those elements reacted in turn", "the calculated gap is 0.2 to 0.4 eV narrower than the measured one"]}, "run_times": ["structure search with the learned potential PET-MAD, 3 runs (157 to 186 atoms): 581 to 840 s each on 16 vCPUs (AMD EPYC, Intel Xeon).", "r²SCAN relaxation in our DFT code, 2 runs (180 to 186 atoms): 120 to 596 s each on 60 vCPUs (AMD EPYC).", "r²SCAN single point in our DFT code (180 atoms): 486 s on 60 vCPUs (AMD EPYC).", "r²SCAN single point in our DFT code, 2 runs (157 to 186 atoms): 102 to 189 s each on 60 vCPUs (AMD EPYC, Intel Xeon).", "r²SCAN relaxation in our DFT code (157 atoms): 380 s on 16 vCPUs (AMD EPYC)."]}